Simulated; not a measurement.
{"formula": "C8H12HgN2S2", "space_group": "C2/c", "property": "band gap", "method": {"name": "HSE06, without phonons or spin–orbit coupling, but for the values that name the coupling", "program": "dft", "known_error": "In our tests on 150 semiconductors to which it gave 1 to 4 eV, HSE06 missed the measured gap by 0.3 eV on average, and was up to about 1 eV too narrow in ionic ones."}, "notes": ["The change that spin–orbit coupling makes to the gap is from HSE06 made self-consistent with it.", "Coordinates of k are in the reciprocal axes of the conventional cell."], "values": {"band_gap_eV": 3.15, "gap_type": "indirect, but nearly direct", "valence_top_at": "Γ", "conduction_bottom_at": "zone-boundary point k = (0.5, 0.5, −0.5)", "least_direct_gap_eV": 3.16, "least_direct_gap_at": "zone-boundary point k = (0.5, 0.5, −0.5)", "band_gap_with_spin_orbit_eV": 3.16, "least_direct_gap_with_spin_orbit_eV": 3.19}, "structure": {"cell": {"a": 12.804, "b": 7.005, "c": 11.581, "beta": 101.73}, "sites": [["N", "8f", 0.0601, 0.2366, 0.1536], ["H", "8f", 0.0487, 0.2546, 0.0646], ["H", "8f", 0.0341, 0.0638, 0.6616], ["H", "8f", 0.0812, 0.0805, 0.3666], ["H", "8f", 0.1401, 0.2152, 0.1809], ["H", "8f", 0.1416, 0.4452, 0.6085], ["H", "8f", 0.2166, 0.1416, 0.6925], ["Hg", "4e", 0, 0.5305, 0.25], ["C", "8f", 0.0005, 0.0718, 0.1845], ["C", "8f", 0.1889, 0.3597, 0.5604], ["C", "8f", 0.2064, 0.4246, 0.4517], ["C", "8f", 0.2312, 0.1876, 0.6077], ["S", "8f", 0.1522, 0.3554, 0.8929]], "relaxed_in": "r²SCAN+rVV10", "starting_structure": "a measured one from the Crystallography Open Database"}, "ground_state": {"method": "r²SCAN+rVV10", "program": "dft", "energy_above_hull_meV_per_atom": 149, "band_gap_eV": 2.48, "band_gap_with_spin_orbit_eV": 2.49, "magnetic_order": "none"}, "run_times": {"this_property": ["HSE06 single point with band energies (50 atoms, 24 k-points, bands at 3 k-points): 34 s on 32 vCPUs (AMD EPYC).", "HSE06 single point with band energies (50 atoms, 15 k-points, bands at 1 k-point): 27 s on 16 vCPUs (AMD EPYC).", "HSE06+SOC single point with band energies (50 atoms, 15 k-points, bands at 1 k-point): 2.2 min on 32 vCPUs (AMD EPYC).", "Together these used 96 vCPU-minutes."]}}